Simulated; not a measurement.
{"formula": "Sc6Co2Bi", "space_group": "Immm", "property": "relaxed structure and formation energy", "method": {"name": "r²SCAN", "program": "our DFT code", "known_error": "On magnetic metals in our tests, it missed measured formation enthalpies by 0.08 eV per atom and volumes by 2% on average. Its competing phases and elements may have used any of our builds. Put on one zero, their energies agreed within 0.13 meV per atom in nine of ten, but about one magnetic run in fifty ended in another state."}, "notes": ["A learned potential took the relaxation's first steps, and DFT finished it. No distortion of lower symmetry was looked for, except any that an order of spins or orbitals brings, so the crystal may be unstable against one.", "The values with spin–orbit coupling rest on a further run, with no atom moved and the spins started along c. All the others leave it out. In our tests on six compounds, our DFT code and VASP differed by 0.01 eV per atom on average in the coupling's effect on the formation energy.", "The hull is built from a list of measured and predicted phases of these elements, in the same method. Most of those were relaxed by a learned potential and then loosely by DFT, which in a few left the potential's cell as it was.", "In our tests the cohesive energies of 22 transition metals missed by 0.4 eV per atom on average, and a compound carries its elements' errors in proportion.", "Without spin–orbit coupling, which lowers free atoms of Tl, Pb, Bi and Po, the cohesive energy is too high.", "The states at the Fermi level are averaged over about 0.1 eV.", "A label such as Sc1 counts that element's sites, in the structure's order.", "The formation energy is relative to hcp Sc (ferromagnetic in r²SCAN, unlike the real metal; the moments lower that metal by about 40 meV per Sc atom), ferromagnetic fcc Co (lower in r²SCAN than its usual form) and rhombohedral Bi.", "Our list of phases has no other structure of this formula, so none was compared.", "r²SCAN puts the magnetic metals Cr, Fe and Co too low in energy beside many of their compounds, so one that has been made can seem unstable, most of all where that element is among its competing phases. In our tests, the formation energies of CoSb, Co₂P, Zr₂Co, HfCo₂, FeGe, FeSi and Cr₃Si lay about 0.1 to 0.2 eV per atom above measured ones, but those of Pt's alloys with Cr or Fe (CrPt₃, FePt, FePt₃ and Fe₃Pt) lay about as far below."], "caution": "Some of these results are doubtful; see the notes after them.", "values": {"formation_energy_eV_per_atom": -0.311, "energy_above_hull_meV_per_atom": 48, "cohesive_energy_eV_per_atom": 4.3, "band_gap_eV": 0.0, "states_at_fermi_level_per_eV_per_atom": 0.62, "unenhanced_sommerfeld_coefficient_mJ_per_K2_per_mol_of_atoms": 1.47, "density_g_per_cm3": 5.31, "volume_Å3_per_atom": 20.71, "magnetic_order": "antiferromagnetic", "kind_of_order_is_decided_in_this_method": false, "net_moment_μB_per_formula_unit": 0.0, "formation_energy_with_spin_orbit_eV_per_atom": -0.3, "band_gap_with_spin_orbit_eV": 0.0, "states_at_fermi_level_with_spin_orbit_per_eV_per_atom": 0.63, "dimensions_of_bonding": 3, "is_polar": false, "nearest_neighbours_Å": {"Co–Co": 2.19, "Sc–Co": 2.44, "Sc–Bi": 2.95}, "neighbours": {"Sc1": "2 Co at 2.44 and 2.85 Å, 2 Bi at 2.95 and 3.17 Å and 8 Sc at 3.07 to 3.52 Å", "Sc2": "3 Co (1 at 2.55 and 2 at 2.72 Å), 10 Sc at 3.07 to 3.52 Å and 1 Bi at 3.21 Å", "Sc3": "3 Co (2 at 2.78 and 1 at 2.94 Å), 2 Bi at 3.05 and 3.43 Å and 9 Sc at 3.22 to 3.43 Å", "Co1": "8 Sc (2 at 2.44, 4 at 2.72 and 2 at 2.94 Å), 1 Co at 2.72 Å and 1 Bi at 3.16 Å", "Co2": "1 Co at 2.19 Å and 8 Sc (2 at 2.55, 4 at 2.78 and 2 at 2.85 Å)", "Bi1": "12 Sc (4 at 3.17, 4 at 3.21 and 4 at 3.43 Å) [icosahedron]", "Bi2": "8 Sc (4 at 2.95 and 4 at 3.05 Å) and 2 Co at 3.16 Å"}, "lowest_mixture_of_other_formulas": [{"formula": "Sc12Co5Bi", "space_group": "Immm", "share_of_atoms": 0.8, "formation_energy_eV_per_atom": -0.284, "structure_is_from": "OQMD"}, {"formula": "Sc2Bi", "space_group": "P4/nmm", "share_of_atoms": 0.2, "formation_energy_eV_per_atom": -0.66, "structure_is_by_analogy": true}], "energy_above_that_mixture_meV_per_atom": 48}, "structure": {"cell": {"a": 8.95, "b": 9.032, "c": 9.223}, "sites": [["Sc", "8l", 0, 0.2768, 0.2342], ["Sc", "8m", 0.1904, 0, 0.1765], ["Sc", "8n", 0.2845, 0.3138, 0], ["Co", "4g", 0, 0.1505, 0], ["Co", "4i", 0, 0, 0.3815], ["Bi", "2b", 0, 0.5, 0.5], ["Bi", "2d", 0.5, 0, 0.5]], "relaxed_in": "r²SCAN", "before_relaxation": {"source": "a calculated one from the Alexandria database", "space_group": "Immm", "cell": {"a": 8.894, "b": 9.024, "c": 9.343}, "sites": [["Sc", "8l", 0, 0.2785, 0.2356], ["Sc", "8m", 0.1901, 0, 0.1767], ["Sc", "8n", 0.2859, 0.3127, 0], ["Co", "4g", 0, 0.1521, 0], ["Co", "4i", 0, 0, 0.38], ["Bi", "2b", 0, 0.5, 0.5], ["Bi", "2d", 0.5, 0, 0.5]]}}, "notes_on_the_results": {"notes": ["The magnetic order is undecided, since the lowest states are too close to rank with confidence. DFT often gives a metal weak moments that the real one lacks, so this one's may not be real."]}, "run_times": {"relaxation_and_ground_state": ["The learned potential PET-OMat, first guess at the structure, which DFT may not use (18 atoms): 7 s on 4 vCPUs (AMD EPYC).", "Our DFT code, r²SCAN single point, 2 runs (18 atoms): 34 s (96 k-points, light settings) and 49 s (3×3×3 k-mesh, spin-polarised) on 4 vCPUs (Intel Xeon).", "Our DFT code, r²SCAN single point, 10 runs (spin-polarised): from 14 s (18 atoms, 96 k-points, light settings) to 2.9 min (36 atoms, 128 k-points) on 16 vCPUs, summing to 11 min.", "Our DFT code, r²SCAN relaxation (18 atoms, 96 k-points, spin-polarised, 6 steps): 1.7 min on 16 vCPUs (Intel Xeon).", "Our DFT code, r²SCAN single point, 2 runs (36 atoms, 48 k-points, spin-polarised, light settings): 2.4 to 3.5 min each on 16 vCPUs (Intel Xeon).", "Our DFT code, r²SCAN single point with band energies (36 atoms, 128 k-points, bands at 103 k-points, spin-polarised): 5.1 min on 16 vCPUs (AMD EPYC).", "Our DFT code, r²SCAN single point with density of states (36 atoms, 30 k-points, 240-point k-mesh for the density of states, spin-polarised): 1.8 min on 16 vCPUs (AMD EPYC).", "Our DFT code, r²SCAN+SOC single point with density of states (36 atoms, 30 k-points, 240-point k-mesh for the density of states): 7.4 min on 16 vCPUs (AMD EPYC).", "Together these used 8.8 vCPU-hours."]}}